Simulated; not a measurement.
{"series": "Core levels after adsorption of the compounds M(NEtMe)4 on hydroxylated α-Al₂O₃(0001), with 15.3 bridging OH per nm²", "what_changes": "the central atom M", "about": "These values are gathered from the members' own records, and the series may have further members that aren't given here. A pair of members is compared in the methods that have both. The methods disagree on it if two put it in opposite orders, each by more than any stated margin, and it's otherwise too close to tell if one is within that margin. Signs are counted likewise. A percentage is null where the mean size is within the margin. Agreement between methods doesn't show that they're right.", "quantities": [{"quantity": "shift of the named atom's line from the free molecule's, in eV", "methods_and_checks": ["Plane-wave PAW DFT in VASP 6.6.1, as the difference of total energies with and without a core hole, corrected on a surface for the hole's periodic images. Each functional takes the same structure, which r²SCAN+rVV10 in our DFT code relaxed, mostly from a learned potential's proposal. Each element's binding energies are tied to one measured line, so the functionals' agreement on their size shows little, and it's their changes between members that test them. The runs have a frozen core, and on our test molecules r²SCAN's 2p shifts of Al, Si, P and S were on average 6 to 7% larger than all-electron PySCF's, by up to 0.6 eV, and some metals' were off by as large a share or more. A small shift whose initial- and final-state parts nearly cancel can be off by a larger one. A member with unlike atoms of an element gives the sort that its note names. Unless the quantity names an element, that atom can be of another element from one member to the next, as the one that binds comes first. Outside metals each face has its own zero, its vacuum level, so a change of binding energy between faces includes that of their potentials, and spectra wouldn't show it as it stands. Members can differ in their site and coverage, and their own records have the known errors."], "members": [{"member": "Zr(NEtMe)4", "note": "3d5/2 of Zr in Zr(NEtMe)4, bonded to 4 N, and to O of the surface; counted from free Zr(NEtMe)4's Zr bonded to 4 N; its sort is unchecked against measurements", "r²SCAN": -0.36, "HSE06": -0.36, "PBEsol": -0.38}, {"member": "Hf(NEtMe)4", "note": "4f7/2 of Hf in Hf(NEtMe)4, bonded to 4 N, and to O of the surface; counted from free Hf(NEtMe)4's Hf bonded to 4 N; its sort is unchecked against measurements", "r²SCAN": -0.4, "HSE06": -0.38, "PBEsol": -0.43}], "agreement": {"margin": 0.1, "all methods": {"on_each_member's_sign": {"agree": 2, "disagree": 0}, "on_each_pair's_order": {"agree": 0, "disagree": 0, "too_close_to_tell": 1}}, "HSE06 against r²SCAN": {"on_each_member's_sign": {"agree": 2, "disagree": 0}, "on_each_pair's_order": {"agree": 0, "disagree": 0, "too_close_to_tell": 1}, "mean_difference": 0.01, "mean_absolute_difference_as_percent_of_the_mean_size": 2.6, "mean_absolute_difference_in_changes_between_members_as_percent_of_their_mean_size": null}, "PBEsol against r²SCAN": {"on_each_member's_sign": {"agree": 2, "disagree": 0}, "on_each_pair's_order": {"agree": 0, "disagree": 0, "too_close_to_tell": 1}, "mean_difference": -0.025, "mean_absolute_difference_as_percent_of_the_mean_size": 6.6, "mean_absolute_difference_in_changes_between_members_as_percent_of_their_mean_size": null}}}, {"quantity": "N 1s binding energy from the clean face's vacuum level, in eV", "methods_and_checks": ["Plane-wave PAW DFT in VASP 6.6.1, as the difference of total energies with and without a core hole, corrected on a surface for the hole's periodic images. Each functional takes the same structure, which r²SCAN+rVV10 in our DFT code relaxed, mostly from a learned potential's proposal. Each element's binding energies are tied to one measured line, so the functionals' agreement on their size shows little, and it's their changes between members that test them. The runs have a frozen core, and on our test molecules r²SCAN's 2p shifts of Al, Si, P and S were on average 6 to 7% larger than all-electron PySCF's, by up to 0.6 eV, and some metals' were off by as large a share or more. A small shift whose initial- and final-state parts nearly cancel can be off by a larger one. A member with unlike atoms of an element gives the sort that its note names. Unless the quantity names an element, that atom can be of another element from one member to the next, as the one that binds comes first. Outside metals each face has its own zero, its vacuum level, so a change of binding energy between faces includes that of their potentials, and spectra wouldn't show it as it stands. Members can differ in their site and coverage, and their own records have the known errors."], "members": [{"member": "Zr(NEtMe)4", "note": "1s of N in Zr(NEtMe)4, bonded to 2 C and Zr; its sort is unchecked against measurements", "r²SCAN": 401.86, "HSE06": 401.9, "PBEsol": 402.04}, {"member": "Hf(NEtMe)4", "note": "1s of N in Hf(NEtMe)4, bonded to 2 C and Hf; the mean of 1 at 401.39 and 3 at 401.82 in r²SCAN; its sort is unchecked against measurements", "r²SCAN": 401.71, "HSE06": 401.74, "PBEsol": 401.9}], "agreement": {"margin": 0.1, "all methods": {"on_each_member's_sign": {"agree": 2, "disagree": 0}, "on_each_pair's_order": {"agree": 1, "disagree": 0}}, "HSE06 against r²SCAN": {"on_each_member's_sign": {"agree": 2, "disagree": 0}, "on_each_pair's_order": {"agree": 1, "disagree": 0}, "mean_difference": 0.035, "mean_absolute_difference_as_percent_of_the_mean_size": 0.0, "mean_absolute_difference_in_changes_between_members_as_percent_of_their_mean_size": 6.7}, "PBEsol against r²SCAN": {"on_each_member's_sign": {"agree": 2, "disagree": 0}, "on_each_pair's_order": {"agree": 1, "disagree": 0}, "mean_difference": 0.185, "mean_absolute_difference_as_percent_of_the_mean_size": 0.0, "mean_absolute_difference_in_changes_between_members_as_percent_of_their_mean_size": 6.7}}}, {"quantity": "C 1s binding energy from the clean face's vacuum level, in eV", "methods_and_checks": ["Plane-wave PAW DFT in VASP 6.6.1, as the difference of total energies with and without a core hole, corrected on a surface for the hole's periodic images. Each functional takes the same structure, which r²SCAN+rVV10 in our DFT code relaxed, mostly from a learned potential's proposal. Each element's binding energies are tied to one measured line, so the functionals' agreement on their size shows little, and it's their changes between members that test them. The runs have a frozen core, and on our test molecules r²SCAN's 2p shifts of Al, Si, P and S were on average 6 to 7% larger than all-electron PySCF's, by up to 0.6 eV, and some metals' were off by as large a share or more. A small shift whose initial- and final-state parts nearly cancel can be off by a larger one. A member with unlike atoms of an element gives the sort that its note names. Unless the quantity names an element, that atom can be of another element from one member to the next, as the one that binds comes first. Outside metals each face has its own zero, its vacuum level, so a change of binding energy between faces includes that of their potentials, and spectra wouldn't show it as it stands. Members can differ in their site and coverage, and their own records have the known errors."], "members": [{"member": "Zr(NEtMe)4", "note": "1s of C in Zr(NEtMe)4, bonded to 3 H and N; its sort is unchecked against measurements", "r²SCAN": 289.71, "HSE06": 289.73, "PBEsol": 289.69}, {"member": "Hf(NEtMe)4", "note": "1s of C in Hf(NEtMe)4, bonded to 3 H and N; its sort is unchecked against measurements", "r²SCAN": 289.56, "HSE06": 289.57, "PBEsol": 289.53}], "agreement": {"margin": 0.1, "all methods": {"on_each_member's_sign": {"agree": 2, "disagree": 0}, "on_each_pair's_order": {"agree": 1, "disagree": 0}}, "HSE06 against r²SCAN": {"on_each_member's_sign": {"agree": 2, "disagree": 0}, "on_each_pair's_order": {"agree": 1, "disagree": 0}, "mean_difference": 0.015, "mean_absolute_difference_as_percent_of_the_mean_size": 0.0, "mean_absolute_difference_in_changes_between_members_as_percent_of_their_mean_size": 6.7}, "PBEsol against r²SCAN": {"on_each_member's_sign": {"agree": 2, "disagree": 0}, "on_each_pair's_order": {"agree": 1, "disagree": 0}, "mean_difference": -0.025, "mean_absolute_difference_as_percent_of_the_mean_size": 0.0, "mean_absolute_difference_in_changes_between_members_as_percent_of_their_mean_size": 6.7}}}, {"quantity": "shift from the substrate's own line, of a surface atom that the species has changed, in eV", "methods_and_checks": ["Plane-wave PAW DFT in VASP 6.6.1, as the difference of total energies with and without a core hole, corrected on a surface for the hole's periodic images. Each functional takes the same structure, which r²SCAN+rVV10 in our DFT code relaxed, mostly from a learned potential's proposal. Each element's binding energies are tied to one measured line, so the functionals' agreement on their size shows little, and it's their changes between members that test them. The runs have a frozen core, and on our test molecules r²SCAN's 2p shifts of Al, Si, P and S were on average 6 to 7% larger than all-electron PySCF's, by up to 0.6 eV, and some metals' were off by as large a share or more. A small shift whose initial- and final-state parts nearly cancel can be off by a larger one. A member with unlike atoms of an element gives the sort that its note names. Unless the quantity names an element, that atom can be of another element from one member to the next, as the one that binds comes first. Outside metals each face has its own zero, its vacuum level, so a change of binding energy between faces includes that of their potentials, and spectra wouldn't show it as it stands. Members can differ in their site and coverage, and their own records have the known errors."], "members": [{"member": "Zr(NEtMe)4", "note": "1s of surface O bonded to H and 2 Al, and to Zr of the species; its sort is unchecked against measurements", "r²SCAN": 1.24, "HSE06": 1.27, "PBEsol": 1.08}, {"member": "Hf(NEtMe)4", "note": "1s of surface O bonded to H and 2 Al, and to Hf of the species; its sort is unchecked against measurements", "r²SCAN": 1.41, "HSE06": 1.44, "PBEsol": 1.25}], "agreement": {"margin": 0.1, "all methods": {"on_each_member's_sign": {"agree": 2, "disagree": 0}, "on_each_pair's_order": {"agree": 1, "disagree": 0}}, "HSE06 against r²SCAN": {"on_each_member's_sign": {"agree": 2, "disagree": 0}, "on_each_pair's_order": {"agree": 1, "disagree": 0}, "mean_difference": 0.03, "mean_absolute_difference_as_percent_of_the_mean_size": 2.3, "mean_absolute_difference_in_changes_between_members_as_percent_of_their_mean_size": 0.0}, "PBEsol against r²SCAN": {"on_each_member's_sign": {"agree": 2, "disagree": 0}, "on_each_pair's_order": {"agree": 1, "disagree": 0}, "mean_difference": -0.16, "mean_absolute_difference_as_percent_of_the_mean_size": 12.1, "mean_absolute_difference_in_changes_between_members_as_percent_of_their_mean_size": 0.0}}}]}